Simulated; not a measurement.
{"formula": "Sc6O2N", "space_group": "R-3", "property": "relaxed structure and formation energy", "method": {"name": "r²SCAN", "program": "dft", "known_error": "On compounds other than oxides and halides in our tests, it missed measured formation enthalpies by 0.06 eV per atom and volumes by 1.6% on average. Its competing phases and elements may have used any of our builds. Put on one zero, their energies agreed within 0.13 meV per atom in nine of ten, but about one magnetic run in fifty ended in another state."}, "notes": ["A learned potential took the relaxation's first steps, and DFT finished it. No distortion of lower symmetry was looked for, except any that an order of spins or orbitals brings, so the crystal may be unstable against one.", "The hull is built from a list of measured and predicted phases of these elements, in the same method. Most of those were relaxed by a learned potential and then loosely by DFT, which in a few left the potential's cell as it was.", "In our tests the cohesive energies of 22 transition metals missed by 0.4 eV per atom on average, and a compound carries its elements' errors in proportion.", "The states at the Fermi level are averaged over about 0.1 eV.", "The formation energy is relative to hcp Sc (ferromagnetic in r²SCAN, unlike the real metal; the moments lower that metal by about 40 meV per Sc atom), O₂ molecules and N₂ molecules.", "Our list of phases has no other structure of this formula, so none was compared."], "caution": "Some of these results are doubtful; see the notes after them.", "structure": {"cell": {"a": 5.559, "c": 15.983}, "sites": [["Sc", "18f", 0.0098, 0.3555, 0.5837], ["O", "6c", 0, 0, 0.1726], ["N", "3a", 0, 0, 0]], "relaxed_in": "r²SCAN", "before_relaxation": {"source": "a calculated one from the Alexandria database", "space_group": "R-3", "cell": {"a": 5.602, "c": 15.933}, "sites": [["Sc", "18f", 0.0105, 0.3556, 0.5838], ["O", "6c", 0, 0, 0.1731], ["N", "3a", 0, 0, 0]]}}, "values": {"formation_energy_eV_per_atom": -1.843, "energy_above_hull_meV_per_atom": 101, "cohesive_energy_eV_per_atom": 5.69, "band_gap_eV": 0.0, "states_at_fermi_level_per_eV_per_atom": 0.43, "unenhanced_sommerfeld_coefficient_mJ_per_K2_per_mol_of_atoms": 1.02, "density_g_per_cm3": 3.68, "volume_Å3_per_atom": 15.84, "magnetic_order": "antiferromagnetic", "kind_of_order_is_decided_in_this_method": true, "net_moment_μB_per_formula_unit": 0.0, "dimensions_of_bonding": 3, "is_polar": false, "nearest_neighbours_Å": {"Sc–N": 2.21, "Sc–O": 2.23}, "neighbours": {"Sc": "1 N at 2.21 Å, 2 O at 2.23 and 2.27 Å and 12 Sc at 3.06 to 3.38 Å", "O": "6 Sc (3 at 2.23 and 3 at 2.27 Å) [OSc₆ octahedron, angles 84 to 95°]", "N": "6 Sc at 2.21 Å [NSc₆ octahedron]"}, "lowest_mixture_of_other_formulas": [{"formula": "Sc2ON", "space_group": "R-3m", "share_of_atoms": 0.444, "formation_energy_eV_per_atom": -2.767, "structure_is_by_analogy": true}, {"formula": "Sc", "share_of_atoms": 0.37}, {"formula": "Sc2O3", "space_group": "Ia-3", "share_of_atoms": 0.185, "formation_energy_eV_per_atom": -3.857, "structure_is_from": "the Materials Project"}], "energy_above_that_mixture_meV_per_atom": 101}, "notes_on_the_results": {"notes": ["Through its 2 O and 1 N, Sc shares edges with 3 Sc, and corners with 9 Sc (Sc–N/O–Sc 92 to 180°).", "Only some starts reach its moments, and DFT often gives such a metal moments that the real one lacks, so this one's may not be real."]}, "run_times": {"relaxation_and_ground_state": ["The learned potential PET-MAD, first guess at the structure, which DFT may not use (9 atoms): 9 s on 4 vCPUs (Intel Xeon).", "r²SCAN single point, 7 runs (9 atoms): from 7 s (245 k-points, light settings) to 50 s (245 k-points, spin-polarised, light settings) on 4 vCPUs (Intel Xeon), summing to 2.7 min.", "r²SCAN single point, 6 runs: from 10 s (18 atoms, 196 k-points, spin-polarised, light settings) to 47 s (9 atoms, 9×9×9 k-mesh, spin-polarised) on 16 vCPUs, summing to 2.1 min.", "r²SCAN relaxation, 2 runs (9 atoms, 320 k-points, 5 steps): 10 s and 49 s (spin-polarised) on 16 vCPUs (Intel Xeon).", "r²SCAN single point with band energies (9 atoms, 9×9×9 k-mesh, bands at 294 k-points, spin-polarised): 60 s on 16 vCPUs (Intel Xeon).", "Together these used 77 vCPU-minutes."]}}